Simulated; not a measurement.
{"formula": "Al4SbAs3", "space_group": "P-43m", "property": "surface energy and band edges", "of": {"face": "(2 1 0)", "termination": "half a plane of SbAs, with Al at 0.58 Å beneath it as cut"}, "method": {"name": "r²SCAN+rVV10 on a slab, with HSE06 for the band edges that are marked so", "program": "dft", "known_error": "In our tests on ten faces, ionisation energies were on average 0.4 eV off in HSE06 and 0.8 in r²SCAN, and up to 1.1 and 1.7 too low (MgO), and seven faces' affinities 0.3 and 0.4 eV off on average, and up to 0.9 and 1.2; the surface energy is untested."}, "notes": ["The band edges are the crystal's own, and leave out the face's states in the gap.", "The cut leaves half of one plane on each side, and a face that ends in a whole plane can have very different values.", "The cut breaks 8.0 Al–As (2.48 Å) and 2.7 Al–Sb (2.60 Å) bonds per nm², for the two new faces together.", "The slab is bare and stoichiometric. A learned potential (PET-OMat) chose its cut and starting positions, from which r²SCAN+rVV10 relaxed it, with its middle held. A reconstruction may have been missed.", "The remaining notes are on the crystal's structure and ground state.", "Without spin–orbit coupling, a narrow gap in r²SCAN+rVV10 of a compound of Sb, Te, Hg or Tl can be too wide as well as too narrow.", "With spin–orbit coupling a gap in r²SCAN+rVV10 is usually too narrow, so it needn't be nearer the real one than the gap without."], "caution": "Some of these results are doubtful; see the notes after them.", "values": {"surface_energy_J_per_m2": 1.29, "ionisation_energy_eV": 5.67, "electron_affinity_eV": 4.61, "ionisation_energy_hse06_eV": 5.84, "electron_affinity_hse06_eV": 4.48, "gap_at_face_eV": 0.06, "filled_surface_states_above_valence_top_eV": 1.0, "tensile_surface_stress_averaged_over_directions_N_per_m": 1.3, "outer_atoms_move_out_from_slab_middle_A": {"Sb": -0.05, "As": 0.15}}, "structure": {"cell": {"a": 5.79}, "sites": [["Al", "4e", 0.2591, 0.2591, 0.2591], ["Sb", "1a", 0, 0, 0], ["As", "3c", 0, 0.5, 0.5]], "relaxed_in": "r²SCAN+rVV10", "starting_structure": "an ordered model of a disordered alloy, made by putting other elements into a structure from the Materials Project or the Crystallography Open Database and relaxing it with the learned potential PET-OMat", "slab": {"atoms": 96, "thickness_A": 15.5, "surface_cell": {"a": 11.58, "b": 12.95, "gamma": 90.0}}}, "ground_state": {"method": "r²SCAN+rVV10", "program": "dft", "energy_above_hull_meV_per_atom": 30, "magnetic_order": "none"}, "notes_on_the_results": {"notes": ["Relaxing moves Al atoms by up to 2.0 Å, so the values are of a face that has rearranged, and may no longer end as it was cut.", "The values leave out spin–orbit coupling, which takes the crystal's gap from 1.06 to 0.92 eV, and can move both band edges.", "Another cut of this face gives 1.18 J/m², as the mean of its two sides.", "Another cut of this face, which the learned potential puts about as low or lower, wasn't calculated to the end or failed a check."]}, "run_times": {"this_property": ["The learned potential PET-OMat, first guess at the structure, which DFT may not use (8 atoms): 10 s on 4 vCPUs (Intel Xeon).", "The learned potential PET-OMat, screening and relaxations of candidate slabs, 3 runs (at most 128 atoms): from 56 s (1 face) to 4.5 min (9 faces) on 16 vCPUs (AMD EPYC), summing to 6.5 min.", "r²SCAN+rVV10 single point, 23 runs: from 12 s (24 atoms, 12 k-points, cell with vacuum) to 3.6 min (64 atoms, 50 k-points, cell with vacuum) on 16 vCPUs (AMD EPYC), summing to 18 min.", "r²SCAN+rVV10 single point, 7 runs: from 10 s (8 atoms, 72 k-points) to 86 s (8 atoms, 1,300 k-points) on 4 vCPUs (AMD EPYC), summing to 3.2 min.", "r²SCAN+rVV10 relaxation in a fixed cell, 10 runs (cell with vacuum): from 17 s (24 atoms, 6 k-points, 4 steps) to 2.1 min (96 atoms, 4 k-points, 8 steps) on 16 vCPUs (AMD EPYC), summing to 8.0 min.", "r²SCAN+rVV10 single point with band energies, 5 runs (cell with vacuum): from 48 s (40 atoms, 12 k-points, bands at 22 k-points) to 3.5 min (96 atoms, 9 k-points, bands at 12 k-points) on 16 vCPUs (AMD EPYC), summing to 9.2 min.", "r²SCAN+rVV10 single point with band energies, 2 runs (8 atoms, bands at 1 k-point): 5 s (32 k-points) and 8 s (5×5×5 k-mesh) on 4 vCPUs (AMD EPYC).", "HSE06 single point with band energies (8 atoms, 5×5×5 k-mesh, bands at 1 k-point): 22 s on 16 vCPUs (AMD EPYC).", "HSE06 single point, 4 runs (6 k-points, cell with vacuum): from 3.5 min (24 atoms) to 27 min (48 atoms) on 16 vCPUs (AMD EPYC), summing to 68 min.", "HSE06 single point (64 atoms, 4 k-points, cell with vacuum): 1.9 h on 32 vCPUs (AMD EPYC).", "Together these used 90 vCPU-hours.", "These runs were for 6 cuts of its faces together."]}}